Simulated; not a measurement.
{"formula": "Na2ReF6", "space_group": "P4_2/mnm", "property": "effective masses", "method": {"name": "r²SCAN without spin–orbit coupling or phonons, as the bare bands' conductivity masses, averaged over each edge's carriers at 300 K", "program": "The DFT code and BoltzTraP2 26.3.1"}, "notes": ["A carrier's mass is the harmonic mean over directions.", "The distance to the next band is the least at one k-point, among the states within 0.1 eV of the edge.", "A density-of-states mass is that of one band with both spins which would hold as many carriers.", "Spin–orbit coupling on its heavy atoms can change the masses markedly.", "The moments are held in their order, which a real crystal may have lost at 300 K. Another order, even of nearly the same energy, can halve or double a heavy mass.", "Values are capped at 50 mₑ. A heavier mass is only rough, and the interpolation's noise can make it far too light.", "The remaining notes are on the crystal's structure and ground state.", "With spin–orbit coupling a gap in r²SCAN is usually too narrow, so it needn't be nearer the real one than the gap without.", "The magnetic orders were compared without spin–orbit coupling, which is strong on Re, and can change which is lowest.", "r²SCAN can choose the wrong magnetic order, or give one to a crystal that really has none."], "caution": "Some of these results are doubtful; see the notes after them.", "structure": {"cell": {"a": 5.007, "c": 10.098}, "sites": [["Na", "4e", 0, 0, 0.3359], ["Re", "2a", 0, 0, 0], ["F", "4f", 0.2773, 0.2773, 0], ["F", "8j", 0.316, 0.316, 0.3545]], "relaxed_in": "r²SCAN", "starting_structure": "a calculated one from the Open Quantum Materials Database"}, "values": {"electron_mass_mₑ": 44, "electron_masses_by_direction_mₑ": {"in the ab plane": 49, "along c": 37}, "electron_density_of_states_mass_mₑ": 11, "effective_density_of_conduction_states_at_300_K_per_cm3": 9.5e+20, "conduction_bottom_at": "Γ", "distance_to_the_next_conduction_band_of_its_spin_eV": 0.0, "distance_to_the_conduction_bottom_of_the_other_spin_eV": 1.51, "hole_mass_mₑ": 18, "hole_masses_by_direction_mₑ": {"in the ab plane": 12, "along c": "over 50"}, "hole_density_of_states_mass_mₑ": 11, "effective_density_of_valence_states_at_300_K_per_cm3": 9.7e+20, "valence_top_at": "Z", "distance_to_the_next_valence_band_of_its_spin_eV": 0.0, "distance_to_the_valence_top_of_the_other_spin_eV": "over 3"}, "ground_state": {"method": "r²SCAN", "program": "dft", "energy_above_hull_meV_per_atom": 0, "magnetic_order": "ferromagnetic", "kind_of_order_is_decided_in_this_method": false}, "notes_on_the_results": {"notes": ["Holes, whose edge lies at Z: 12.1 mₑ in the ab plane and 390 along c, with a harmonic mean of 17.9. Their density-of-states mass, that of one band with both spins which would hold as many carriers as all their valleys do, is 11.4 mₑ. Two bands of one spin meet at the edge, to within 5 meV. The other spin's edge lies about 3.74 eV lower.", "The remaining notes are on the crystal's structure and ground state.", "The magnetic order is undecided, since the lowest states are too close to rank with confidence.", "Without a U, the gap in r²SCAN of a compound with moments on an open d shell can be several times too narrow."], "on_the_method": {"known_error": "We have no test on magnets or on bands as narrow as its electrons' and holes', whose masses depend strongly on the functional, and whose real carriers often hop as small polarons."}}, "run_times": {"this_property": ["r²SCAN single point with band energies, 4 runs (18 atoms, 144 k-points, spin-polarised): from 6 s (bands at 30 k-points) to 35 s (bands at 320 k-points) on 16 vCPUs, summing to 87 s.", "r²SCAN single point with band energies (18 atoms, 144 k-points, bands at 1 k-point, spin-polarised): 17 s on 4 vCPUs (Intel Xeon).", "BoltzTraP2, band interpolation and Boltzmann transport (18 atoms, 12 bands, 49 irreducible k-points): 7 s on 4 vCPUs (AMD EPYC).", "Together these used 25 vCPU-minutes."]}}